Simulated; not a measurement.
{"formula": "Mn3Ga2O8", "space_group": "C2/m", "property": "electric field gradients and quadrupole couplings", "method": {"name": "r²SCAN+U (U = 1.7 eV on Mn)", "program": "dft", "known_error": "In our tests on 74 crystals, none a known magnet or with a U, 83 quadrupole couplings lay typically 10% from the measured ones, but small ones can be far off, and in four salts with nearly degenerate d orbitals Fe's Mössbauer splittings were mostly 1.6 to 3 times too large."}, "notes": ["The gradients are for atoms at rest. Vzz is the tensor's principal value of largest size. A coupling is the size of eQVzz/h, for the isotope's tabulated quadrupole moment Q (Stone, IAEA, INDC(NDS)-0833, 2021). A site's number counts its element's sites in the structure's order.", "The gradients are those of the magnetic state, whose order, uneven filling of the orbitals or slight distortion can give a site a gradient or an asymmetry that the structure's symmetry forbids. Where it makes a site's atoms differ, the largest is given. An NQR line leaves out the hyperfine field of that order, which would split it.", "The remaining notes are on the crystal's structure and ground state.", "In our tests on oxides, the gap in r²SCAN with a U missed measured ones by 0.5 eV on average, and was about as often too wide as too narrow.", "r²SCAN+U can choose the wrong magnetic order, or give one to a crystal that really has none."], "caution": "Some of these results are doubtful; see the notes after them.", "structure": {"cell": {"a": 9.516, "b": 5.592, "c": 5.311, "beta": 92.54}, "sites": [["Mn", "2a", 0, 0, 0], ["Mn", "4h", 0, 0.2524, 0.5], ["Ga", "4i", 0.2942, 0, 0.9292], ["O", "4i", 0.0907, 0, 0.325], ["O", "4i", 0.3928, 0, 0.6389], ["O", "8j", 0.1319, 0.2274, 0.882]], "relaxed_in": "r²SCAN+U (U = 1.7 eV on Mn)", "starting_structure": "a calculated one from the Alexandria database"}, "values": {"sites": {"Mn1": {"Vzz_1e21_V_per_m2": -1.8, "asymmetry": 0.84, "isotope": "55Mn", "quadrupole_coupling_size_MHz": 14.4, "highest_NQR_line_MHz": 3.9}, "Mn2": {"Vzz_1e21_V_per_m2": 1.77, "asymmetry": 0.82, "isotope": "55Mn", "quadrupole_coupling_size_MHz": 14.2, "highest_NQR_line_MHz": 3.85}, "Ga": {"Vzz_1e21_V_per_m2": -2.34, "asymmetry": 0.9, "Vzz_axis": "along b", "isotope": "69Ga", "quadrupole_coupling_size_MHz": 9.69, "highest_NQR_line_MHz": 5.46}, "O1": {"Vzz_1e21_V_per_m2": 4.42, "asymmetry": 0.75, "isotope": "17O", "quadrupole_coupling_size_MHz": 2.73, "highest_NQR_line_MHz": 0.754}, "O2": {"Vzz_1e21_V_per_m2": -7.1, "asymmetry": 0.78, "isotope": "17O", "quadrupole_coupling_size_MHz": 4.39, "highest_NQR_line_MHz": 1.2}, "O3": {"Vzz_1e21_V_per_m2": 5.24, "asymmetry": 0.65, "isotope": "17O", "quadrupole_coupling_size_MHz": 3.25, "highest_NQR_line_MHz": 0.91}}}, "ground_state": {"method": "r²SCAN+U", "program": "dft", "energy_above_hull_meV_per_atom": 12, "magnetic_order": "antiferromagnetic"}, "notes_on_the_results": {"notes": ["By Löwdin's projections, Ga's p orbital along the axis of Vzz holds 0.42 electrons, and the two across it 0.42 each on average. These counts move charge from anions to cations, so they compare only between sites with like neighbours, and to about 0.03 electron. In our tests an imbalance of under 0.2 electron followed the gradient poorly.", "Where the asymmetry is near 1, Vzz's sign and axis say little.", "The remaining notes are on the crystal's structure and ground state.", "The electrons with a U may settle in several states, and this is the lowest that a search found in this cell."]}, "run_times": {"this_property": ["r²SCAN+U single point with electric field gradients (26 atoms, 144 k-points, spin-polarised): 56 s on 16 vCPUs (AMD EPYC).", "r²SCAN+U single point (26 atoms, 144 k-points, spin-polarised): 99 s on 16 vCPUs (AMD EPYC).", "Together these used 41 vCPU-minutes."]}}